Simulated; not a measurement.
{"step": "CH3C(CH2)CH3* → CH3C(CH)CH3* + H*", "face": "Ni(111)", "about": "Part of a network of reactions for the thermal atomic layer deposition of Ni on itself. The slab was cut from the crystal at rev-vdW-DF2's lattice (a = 3.497 Å), and is 6.1 Å thick, with its lowest 50% of atoms held. It's a magnet in rev-vdW-DF2, with up to 0.7 μB on an atom, and the learned potentials that proposed its structures take no spin. In rev-vdW-DF2's tests of this slab with Cl, CO and an adatom, a finer k-mesh than the energies' moved an energy of adsorption by up to 0.01 eV (0.8%), a wider cell (where the site was the same) by 0.007 eV (0.4%), and more held layers by 0.01 eV (0.6%), where the percentages are of those energies' mean size. r²SCAN+rVV10 makes the clean slab a stronger magnet than rev-vdW-DF2 does (0.81 μB an atom against 0.65), and can stand apart on it: counted from CH₄ and H₂, it puts a C atom 0.48 eV higher, against at most 0.13 on the pure metals without spin.", "method": "Plane-wave PAW DFT in our DFT code. rev-vdW-DF2 made the structures and vibrations, from starts that learned potentials proposed, and r²SCAN+rVV10, optB88-vdW and RPBE are single points on those structures. optB88-vdW is close kin to rev-vdW-DF2, so their agreement shows little, and RPBE has no dispersion, so it binds large fragments too weakly. A star marks what is adsorbed. Each fragment is alone in its cell on a clean face, where a film that grows is crowded and rough. Energies are electronic, with no zero-point energy unless they say so. The slab is Ni64, with its lowest 32 atoms held, in a cell of 0.85 nm² by 22.5 Å, with a dipole correction. Its k-mesh is 2×2 shifted for structures and 3×3 shifted for energies, which are extrapolated from a Gaussian smearing of 0.2 eV. Each energy had a search for lower electronic states. rev-vdW-DF2's also tested for a magnet, and the other methods have spin only where it found one. Wavenumbers are with the slab held still, so by the reduced mass the stretch of a bond to one of its atoms is too low, by up to about half where that atom is much the lighter. Reactants and products are each at their lowest found, and apart, from runs that aren't among those timed here. Free molecules and solids were relaxed in rev-vdW-DF2 too, in cells and meshes of their own, and each method has one cutoff for them and the slab. Atoms count as bonded within 1.22 times the sum of their covalent radii plus 0.1 Å, and hollows of different stacking aren't told apart.", "search": "The learned potential PET-MAD began 18 scans and 40 guesses with the bonds half made, and refined the lowest, which it also tried at 24 other places. Another learned potential climbed from 32 copies of the lowest tops. DFT tried 2 of the lowest paths, and a lower one may exist. Moves between sites and conformers are taken to be faster than the step. One calculator jumped between all these structures, which is the likely cause of any warning on its trajectory's energy.", "known_errors": ["Against 15 barriers of small molecules on Ru, Rh, Ir and NiAl, derived from measurements (three are those of functionals that match molecular beams, one of them RPBE), the mean absolute error was 0.41 eV (46% of the mean size) in rev-vdW-DF2, 0.50 (55%) in r²SCAN+rVV10, 0.35 (39%) in optB88-vdW and 0.16 (18%) in RPBE. On average rev-vdW-DF2 put the 7 from the gas 0.56 eV (77%) too low, the 5 splittings on the surface 0.29 eV (31%) too low and the 3 recombinations 0.28 eV (22%) too high. In rev-vdW-DF2, 29 differences between them of over 0.2 eV (0.87 on average) were 58% off, and 86% had the right sign. So rev-vdW-DF2 missed our pass mark (0.2 eV and 25%, with differences under 50% off and 85% right in sign). RPBE met it. Trends between faces are barely tested. No measured case had a halogen, a precursor or a large ligand, or was on Mo or a silicide.", "A random 162 steps were searched again on PET-MAD alone, about three times as hard and from another seed. In rev-vdW-DF2 its top was over 0.1 eV lower (about 14% of a typical barrier) in 24, and that much higher in 11. Only 10 of the lower ones were converged saddles that lead to the products, and those were at most 0.5 eV lower.", "As a test of the program alone, VASP made r²SCAN+rVV10 single points on the same structures for 1099 steps of smaller fragments without spin. Its barriers differed from our DFT code's by a mean 0.004 eV (0.6% of their mean size), and by at most 0.03."], "outcome": "The top is a saddle that was converged on DFT's forces, with a negative curvature along its mode. DFT relaxations from its two sides gave the structures before and after it. Those could stop at 0.05 eV/Å, so either may be a shelf and no true minimum.", "top_above_the_reactants_eV": {"rev-vdW-DF2": 0.58, "r²SCAN+rVV10": 0.61, "optB88-vdW": 0.64, "RPBE": 0.65, "range": "0.07 eV, 11% of their mean size (0.06 eV without RPBE)"}, "top_above_the_free_molecule_eV": {"rev-vdW-DF2": -0.53, "r²SCAN+rVV10": -0.73, "optB88-vdW": -0.41, "RPBE": 0.83, "range": "1.56 eV, 250% of their mean size (0.32 eV without RPBE)", "signs": "differ, but only by RPBE's"}, "reaction_energy_eV": {"rev-vdW-DF2": -0.02, "r²SCAN+rVV10": 0.01, "optB88-vdW": 0.04, "RPBE": 0.02, "range": "0.06 eV, of values near zero (0.06 eV without RPBE)", "signs": "too near zero to tell"}, "rates": {"about": "By transition-state theory, at kT/h over the highest in free energy of the top and the two sides, with no tunnelling, diffusion or count of equivalent paths. Where two fragments meet, a constant is per site, and is to be multiplied by both coverages. The adsorbate's atoms vibrate harmonically on a rigid slab, with imaginary modes and those under 50 cm⁻¹ raised to that, which understates the entropy of what is loosely bound.", "°C": [200, 300, 400], "forward": {"rev-vdW-DF2_zero_point_change_to_the_top_eV": -0.15, "rev-vdW-DF2_prefactor_over_the_top_at_300_°C_per_s": "8.6e+12", "log10_rate_constant_per_s": {"rev-vdW-DF2": [8.3, 9.1, 9.8], "r²SCAN+rVV10": [8.0, 8.9, 9.6], "optB88-vdW": [7.6, 8.6, 9.3], "RPBE": [7.5, 8.5, 9.3], "range": [0.8, 0.6, 0.5], "range_without_RPBE": [0.7, 0.5, 0.5]}}, "backward": {"rev-vdW-DF2_zero_point_change_to_the_top_eV": -0.03, "rev-vdW-DF2_prefactor_over_the_top_at_300_°C_per_s": "1.3e+13", "log10_rate_constant_per_s": {"rev-vdW-DF2": [6.9, 8.1, 8.9], "r²SCAN+rVV10": [7.0, 8.1, 8.9], "optB88-vdW": [6.8, 8.0, 8.8], "RPBE": [6.7, 7.8, 8.7], "range": [0.3, 0.3, 0.2], "range_without_RPBE": [0.2, 0.1, 0.1]}}, "from_the_gas": {"about": "Of an ideal gas that is trapped at every collision, and then either leaves or takes this step, on 15 sites a nm².", "collisions_per_site_and_s_at_10_Pa": [11000.0, 9800.0, 9000.0], "log10_chance_per_collision": {"rev-vdW-DF2": [0.0, 0.0, -0.1], "r²SCAN+rVV10": [0.0, 0.0, 0.0], "optB88-vdW": [0.0, -0.2, -0.5], "RPBE": [-12.0, -10.6, -9.6], "range": [12.0, 10.6, 9.6], "range_without_RPBE": [0.0, 0.2, 0.5]}}}, "in_rev-vdW-DF2": {"apart": {"CH3C(CH2)CH3*": "C to 3 Ni; C to 1 Ni", "CH3C(CH)CH3*": "C to 3 Ni; H to 1 Ni; C to 1 Ni", "H*": "H to 3 Ni"}, "along_the_path": {"before": {"eV_against_the_top_on_the_structures_mesh": -0.58, "parting_C1–H3_Å": 1.13, "bonded": "C to 3 Ni; C to 1 Ni"}, "top": {"eV_against_the_top_on_the_structures_mesh": 0.0, "parting_C1–H3_Å": 1.74, "bonded": "C to 3 Ni; H to 1 Ni (×2); C to 1 Ni"}, "after": {"eV_against_the_top_on_the_structures_mesh": -0.58, "parting_C1–H3_Å": 2.92, "bonded": "C to 3 Ni; H to 1 Ni; H to 3 Ni; C to 1 Ni"}}, "at_the_top": {"bonds_to_the_slab_Å": {"C1–Ni(s)": [1.9, 1.99, 2.04], "H2–Ni(s)": [1.78], "H3–Ni(s)": [1.49], "C4–Ni(s)": [2.1]}, "own_bonds_Å": {"C1–H2": 1.16, "C1–C4": 1.43, "C4–C5": 1.51, "C4–C9": 1.51}, "bader_charge_e": -0.32, "bader_charges_e": {"C1": -0.35, "C4": -0.05, "C5": 0.02, "C9": 0.02}, "work_function_eV": {"clean": 5.33, "with_it": 4.39}, "d_band_centre_of_the_bonded_atoms_when_clean_eV": -1.46, "moment_of_the_cell_μB": {"clean": 41.45, "with_it": 40.24}, "largest_move_of_a_slab_atom_Å": 0.16, "wavenumbers_cm-1": "776i 83 120 143 209 216 243 258 327 359 409 467 581 783 838 916 950 1018 1024 1105 1213 1318 1340 1358 1387 1407 1424 1439 1854 2395 2851 2899 2905 2973 2992 3003", "structure_Å": "C1 0.00 0.00 1.42; H2 -0.89 0.66 1.75; H3 1.36 1.07 1.54; C4 0.13 -1.18 2.21; C5 -1.05 -1.62 3.05; H6 -1.10 -2.72 3.11; H7 -0.93 -1.24 4.09; H8 -2.01 -1.25 2.65; C9 1.45 -1.63 2.77; H10 1.58 -1.20 3.78; H11 1.51 -2.72 2.86; H12 2.31 -1.28 2.16; Ni(s) -1.35 0.67 0.03; Ni(s) -0.08 -1.53 0.15; Ni(s) 1.19 0.69 0.11"}}, "notes": ["In RPBE the reactant lies above the free molecule at this structure, so that method's rates here mean little.", "No barrier was sought between the gas and its adsorbed state."], "run_times": ["a search for a fragment's poses with the learned potential PET-MAD (76 atoms): 366 s on 16 vCPUs (Intel Xeon).", "a search for a step's saddles with the learned potential PET-MAD (76 atoms): 1,080 s on 16 vCPUs (Intel Xeon).", "rev-vdW-DF2 search for a saddle and its ends in our DFT code, with the learned potential PET-MAD choosing the steps (76 atoms): 1,148 s on 16 vCPUs (Intel Xeon).", "rev-vdW-DF2 relaxation of a slab in our DFT code (64 atoms): 78 s on 16 vCPUs (AMD EPYC).", "rev-vdW-DF2 single point on a slab in our DFT code, with a search for lower electronic states, 3 runs (64 to 76 atoms): 145 to 168 s each on 16 vCPUs (AMD EPYC, Intel Xeon).", "r²SCAN+rVV10 single point on a slab in our DFT code, with a search for lower electronic states, 2 runs (64 to 76 atoms): 507 to 550 s each on 16 vCPUs (AMD EPYC, Intel Xeon).", "optB88-vdW single point on a slab in our DFT code, with a search for lower electronic states, 2 runs (64 to 76 atoms): 158 to 174 s each on 16 vCPUs (AMD EPYC).", "RPBE single point on a slab in our DFT code, with a search for lower electronic states, 2 runs (64 to 76 atoms): 126 to 316 s each on 16 vCPUs (AMD EPYC, Intel Xeon).", "searches for saddles and their ends with a learned potential, and not DFT (76 atoms): 20 s on one shared H100.", "rev-vdW-DF2 force constants of an adsorbate by finite differences in our DFT code, 2 runs (76 atoms): 654 to 1,463 s each on 16 vCPUs (AMD EPYC, Intel Xeon)."]}